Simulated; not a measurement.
{"formula": "Ca2NpTcN5", "space_group": "Cmc2_1", "property": "band gap", "method": {"name": "HSE06, without phonons or spin–orbit coupling", "program": "dft", "known_error": "We have no test on such magnets, and in our tests on four magnetic dioxides of actinides HSE06 missed the measured gap by 0.3 eV on average."}, "notes": ["Whether the gap is direct is judged in the zone of the magnetic cell, which is twice as large as the crystal's primitive cell and folds its bands.", "Spin–orbit coupling, which is left out, splits the 5f bands of neptunium, and may change this gap markedly.", "HSE06 with spin–orbit coupling isn't set up here for magnets.", "The remaining notes are on the crystal's structure and ground state.", "A partly filled 5f shell has several states in r²SCAN, and a calculation can end in one that is up to 0.1 eV per atom above the lowest, with another gap and another ranking of the magnetic orders.", "The ground state's moments on neptunium are the spins alone, without the orbital moments that spin–orbit coupling brings. The real moments on neptunium, and their order, may be quite different, or they may vanish.", "r²SCAN puts the filled 5f levels of neptunium too high and the empty ones too low, so the real gap may be much wider than r²SCAN's.", "The ground state's band edges weren't searched for again with spin–orbit coupling, so its gap with that may be too wide. The ground state's two gaps alone don't show whether spin–orbit coupling has inverted the bands.", "r²SCAN can choose the wrong magnetic order, or give one to a crystal that really has none."], "values": {"band_gap_eV": 1.04, "gap_type": "indirect", "least_direct_gap_eV": 1.09, "band_gap_with_spin_orbit_eV": null}, "structure": {"cell": {"a": 3.448, "b": 13.418, "c": 10.621}, "sites": [["Ca", "4a", 0, 0.1026, 0], ["Ca", "4a", 0, 0.1479, 0.3511], ["Np", "4a", 0, 0.2083, 0.6433], ["Tc", "4a", 0, 0.4779, 0.2249], ["N", "4a", 0, 0.0401, 0.6381], ["N", "4a", 0, 0.284, 0.0164], ["N", "4a", 0, 0.316, 0.2613], ["N", "4a", 0, 0.3665, 0.6696], ["N", "4a", 0, 0.4953, 0.8823]], "relaxed_in": "r²SCAN", "starting_structure": "a calculated one from the Alexandria database"}, "ground_state": {"method": "r²SCAN", "program": "dft", "energy_above_hull_meV_per_atom": 22, "band_gap_eV": 0.32, "band_gap_with_spin_orbit_eV": 0.24, "magnetic_order": "antiferromagnetic"}, "run_times": {"this_property": ["HSE06 single point with band energies, 2 runs (36 atoms, 20 k-points, bands at 8 k-points, spin-polarised): 20 to 21 min each on 32 vCPUs (Intel Xeon).", "PBEsol+U single point, 2 runs (36 atoms, 8 k-points, spin-polarised): 66 s to 2.9 min each on 4 vCPUs (Intel Xeon).", "PBEsol+U search for the lowest filling of the orbitals (36 atoms, 8 k-points, spin-polarised, light settings): 2.1 min on 4 vCPUs (Intel Xeon).", "Together these used 22 vCPU-hours."]}}